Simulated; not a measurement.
{"material": "amorphous SiO₂/largely crystalline HfO₂ with an oxide layer of 50% Be and 50% V, at 10.9×10¹⁴ cations/cm²", "family": "thinner and thicker dipole layers between amorphous silica and largely crystalline hafnia", "design": {"dopant": "V", "codopant": "Be", "share": 50, "cations": 12}, "added_cations_1e14_per_cm2": {"Be": 5.44, "V": 5.44}, "method": "Learned potentials made this structure. NEP89 quenched the two films, and PET-MAD relaxed them, and then, with every mass set to 25 u, melted the middle of the stack at 5000 K, held it at 3200 K for 4.5 ps, cooled it to 1400 K in 9 ps and then to 100 K, and relaxed it. r²SCAN at 500 eV (PAW, Γ point, dipole correction) then relaxed it for up to 12 steps, towards 0.12 eV/Å. Atoms tagged 0 stayed where the potentials put them, and those tagged 2 moved as one body. The undoped stacks' and crystalline oxides' values were calculated beforehand in the DFT code, with the same PAW files. A threshold shift is the vacuum step of a blank, which is the same stack with a layer of HfO₂, less this stack's. The blank's layer has as many cations as this one. What HSE06 adds to the blank is taken from a blank with eight. No cell was tested for whether bonds still join the silica to the hafnia.", "check_against_measurements": "At this dose the method failed its check. With La, Al and Y, mean shifts from the blank were 0.37 V off, where predicting no shift gives 0.29, though the three came out in the measured order. From the stack with no layer, which wasn't the check's zero, they were 0.20 V off. The measured values were interpolated or scaled from other doses, and the other elements and quantities are unchecked at this one. No measured shift was compared for Be. No measured shift was compared for V.", "limits": "There is no silicon channel, gate metal or fixed charge, and the layer was put at the interface by hand. The potentials have no explicit long-range electrostatics. PET-MAD's energies favour large dipoles more than r²SCAN's do, so it probably exaggerates differences between layers. The slab's free faces can set its gap. The melt's height is fixed by an assumed volume for each oxide, which the added thickness mostly repeats.", "note": "This is one small glass. Its step scatters from glass to glass by 0.6 to 1.2 V, depending on the layer, so only the mean of many is a prediction. A state's shares are as the DFT code divides it among the atoms, and another division would give other shares.", "zero_of_the_shifts": "The blank only adds HfO₂ to HfO₂, which should shift nothing, yet its vacuum step lies 0.41 ± 0.05 V from that of the stack with no layer, for an unknown cause. So the zero of these shifts is unsure by about that much, and those from the blank were mostly more negative than the measured ones. This layer's mean shift is negative from the blank and positive from the stack with no layer, so the calculation doesn't show which way it moves a threshold.", "threshold_shift_of_all_cells_V": {"mean": -0.042, "standard_error": 0.078, "cells": 124, "mean_from_the_stack_with_no_layer": 0.357}, "r2SCAN": {"vacuum_step_hafnia_less_silica_eV": -1.215, "slab_gap_eV": 2.107, "highest_filled_state_shares": {"O": 0.94, "Si": 0.0, "Hf": 0.04, "Be": 0.01, "V": 0.01}, "lowest_empty_state_shares": {"O": 0.27, "Si": 0.0, "Hf": 0.04, "Be": 0.0, "V": 0.69}, "threshold_shift_V": -0.441, "largest_force_left_eV_per_angstrom": 0.096, "dopants": {"Be": {"effective_coordination_number": 3.1, "oxygen_bond_angstrom": 1.58, "share_of_its_oxygens_on_Si": 0.25, "share_of_its_oxygens_on_Hf": 0.6}, "V": {"effective_coordination_number": 3.97, "oxygen_bond_angstrom": 1.729, "share_of_its_oxygens_on_Si": 0.12, "share_of_its_oxygens_on_Hf": 0.73}}, "Si_O_Si_bridges": 46, "oxygens_on_one_Si": 5, "O_O_bonds": 0}, "structure_from_the_learned_potentials": {"cell_angstrom": [10.5, 10.5, 30.0], "elements": "O Si O O Si O O O O O O O Si Si O O Si Si O O Si O O O O O O Si Si O Si Si O Si Si Si O Si O O O Si Si O O O O O Si Si O O Si Si O O O O O O Si O O O O Si O O O O Si O O O O Hf O O Hf O O O O O O O Hf O O O O O O Hf O O O O Hf O O O Hf Hf O O Hf Hf O O O O O O O O Hf O Hf O Hf Hf O Hf O Hf O Hf O Hf Hf O Hf O O Hf O Hf Hf O O Hf O Hf O Be Be O Be O Be O V O O O O O V Be O V O O O O O O O Be O O V O V O V", "tags": "111010100010011100000100100111111011000101011111000100100001010010110010122222112211112221212122112212111122211111121222122221212111212122211211111111111111111111111111111111111", "positions_angstrom": [[2.49, 5.079, 10.173], [1.402, 7.744, 12.022], [9.573, 2.442, 11.63], [10.174, 3.996, 5.301], [6.638, 2.867, 13.861], [6.128, 1.006, 5.779], [5.575, 1.314, 10.216], [4.032, 7.667, 8.402], [0.287, 7.834, 7.617], [8.171, 8.088, 7.966], [4.157, 1.732, 12.363], [9.475, 1.37, 5.692], [5.433, 10.312, 6.673], [3.658, 4.128, 9.601], [9.615, 8.687, 9.961], [8.9, 10.479, 11.88], [9.619, 8.668, 8.367], [2.504, 10.096, 6.935], [2.319, 4.42, 5.679], [2.261, 8.677, 6.133], [0.765, 8.012, 6.072], [6.855, 6.795, 9.987], [1.303, 0.606, 6.562], [10.314, 9.224, 5.462], [7.565, 8.35, 11.781], [5.412, 8.695, 6.356], [7.575, 3.194, 5.603], [2.088, 4.892, 11.734], [4.112, 1.391, 10.802], [4.994, 4.53, 10.474], [6.212, 7.627, 11.188], [8.337, 1.446, 11.511], [10.366, 3.992, 9.783], [4.936, 7.294, 7.098], [5.011, 4.996, 12.078], [0.367, 2.76, 10.743], [6.409, 2.52, 7.905], [6.594, 1.3, 8.966], [6.242, 6.45, 7.545], [3.387, 2.551, 9.921], [8.523, 5.543, 8.525], [9.07, 8.947, 11.478], [10.264, 0.127, 6.346], [7.94, 1.362, 9.884], [0.944, 1.447, 9.997], [2.295, 8.114, 10.666], [5.58, 6.524, 12.188], [4.983, 8.575, 10.629], [9.132, 2.937, 6.009], [0.816, 5.0, 5.933], [6.099, 10.469, 8.156], [1.164, 6.152, 12.124], [6.217, 2.586, 6.28], [9.75, 4.507, 8.399], [3.626, 6.486, 15.01], [9.269, 3.171, 7.614], [0.504, 5.069, 7.531], [4.152, 6.164, 6.222], [0.719, 6.55, 5.369], [3.278, 10.497, 10.541], [3.755, 4.588, 6.452], [3.464, 4.942, 12.584], [2.544, 9.824, 8.527], [3.454, 4.271, 8.016], [10.409, 8.396, 12.243], [7.463, 6.754, 8.538], [5.862, 4.032, 13.022], [7.324, 1.96, 12.665], [3.888, 0.28, 6.532], [4.923, 3.544, 5.954], [3.561, 8.707, 9.75], [9.679, 10.195, 7.809], [1.344, 4.528, 20.85], [2.714, 2.438, 22.679], [10.488, 2.429, 22.874], [4.118, 7.679, 23.169], [2.746, 0.68, 24.63], [7.998, 0.681, 24.63], [4.552, 6.292, 16.828], [3.798, 0.704, 21.0], [10.482, 5.926, 22.878], [7.992, 4.18, 24.645], [9.136, 7.901, 21.04], [4.685, 1.083, 17.181], [0.525, 9.656, 19.375], [6.273, 2.337, 19.083], [9.365, 4.176, 23.169], [2.742, 4.178, 24.64], [0.307, 0.674, 24.689], [10.426, 8.05, 17.491], [2.705, 5.923, 22.682], [6.702, 7.043, 20.502], [7.955, 5.924, 22.684], [5.277, 4.059, 19.213], [7.964, 2.44, 22.684], [10.488, 9.424, 22.87], [10.075, 0.195, 17.026], [1.611, 6.348, 18.722], [1.456, 2.428, 24.262], [7.994, 7.677, 24.635], [6.724, 4.325, 20.678], [5.553, 7.684, 24.699], [4.94, 0.75, 19.262], [0.331, 5.348, 17.285], [1.02, 6.473, 15.616], [2.932, 7.892, 16.907], [4.118, 4.18, 23.169], [6.706, 2.432, 24.266], [5.234, 9.428, 22.877], [9.292, 3.8, 21.028], [9.096, 0.463, 21.092], [9.844, 5.568, 19.139], [9.284, 1.592, 19.062], [4.494, 4.292, 17.22], [5.682, 9.319, 19.709], [0.303, 7.677, 24.694], [2.282, 2.728, 20.615], [5.558, 0.68, 24.692], [9.37, 7.675, 23.166], [5.551, 4.18, 24.698], [7.634, 9.465, 20.653], [4.124, 0.682, 23.165], [2.742, 7.677, 24.636], [6.702, 5.929, 24.269], [5.239, 2.433, 22.876], [7.839, 2.418, 20.516], [5.231, 5.932, 22.883], [2.25, 9.712, 20.645], [2.712, 9.427, 22.681], [2.661, 6.058, 20.451], [10.421, 7.517, 19.556], [6.623, 0.72, 20.775], [1.454, 9.424, 24.261], [1.449, 7.736, 20.854], [7.964, 9.427, 22.682], [1.581, 9.717, 17.457], [0.3, 4.176, 24.695], [9.375, 0.676, 23.164], [6.704, 9.429, 24.263], [1.197, 0.986, 20.768], [8.312, 9.218, 18.776], [1.45, 5.924, 24.266], [3.908, 4.227, 20.953], [3.162, 2.75, 16.928], [4.121, 10.499, 14.785], [7.18, 5.679, 21.259], [1.994, 0.433, 9.68], [3.124, 9.879, 18.842], [5.111, 0.904, 15.705], [1.914, 0.492, 13.37], [10.302, 0.529, 20.1], [3.022, 2.466, 14.943], [7.47, 4.939, 16.262], [5.699, 7.601, 17.91], [4.323, 6.028, 19.087], [9.843, 3.262, 16.939], [3.642, 2.557, 19.064], [1.829, 4.164, 16.862], [2.28, 7.491, 15.302], [1.713, 9.63, 14.007], [6.971, 4.581, 17.842], [3.369, 1.199, 13.866], [1.673, 1.301, 17.384], [8.106, 8.996, 16.005], [5.742, 1.902, 14.765], [4.005, 7.706, 20.929], [6.249, 6.047, 15.773], [0.768, 3.08, 19.086], [7.564, 3.691, 14.958], [10.399, 4.382, 20.108], [8.982, 5.695, 16.362], [1.376, 3.452, 11.841], [9.091, 9.256, 17.215], [2.159, 8.246, 13.395], [10.472, 2.08, 17.865], [1.523, 9.311, 15.472], [5.367, 7.597, 19.597]]}, "structure_after_r2SCAN": {"cell_angstrom": [10.5, 10.5, 30.0], "elements": "O Si O O Si O O O O O O O Si Si O O Si Si O O Si O O O O O O Si Si O Si Si O Si Si Si O Si O O O Si Si O O O O O Si Si O O Si Si O O O O O O Si O O O O Si O O O O Si O O O O Hf O O Hf O O O O O O O Hf O O O O O O Hf O O O O Hf O O O Hf Hf O O Hf Hf O O O O O O O O Hf O Hf O Hf Hf O Hf O Hf O Hf O Hf Hf O Hf O O Hf O Hf Hf O O Hf O Hf O Be Be O Be O Be O V O O O O O V Be O V O O O O O O O Be O O V O V O V", "tags": "111010100010011100000100100111111011000101011111000100100001010010110010122222112211112221212122112212111122211111121222122221212111212122211211111111111111111111111111111111111", "positions_angstrom": [[2.469, 5.064, 10.154], [1.364, 7.733, 11.923], [9.563, 2.436, 11.63], [10.174, 3.996, 5.301], [6.603, 2.863, 13.776], [6.128, 1.006, 5.779], [5.582, 1.322, 10.211], [4.032, 7.667, 8.402], [0.287, 7.834, 7.617], [8.171, 8.088, 7.966], [4.135, 1.797, 12.293], [9.475, 1.37, 5.692], [5.433, 10.312, 6.673], [3.644, 4.124, 9.586], [9.596, 8.686, 9.959], [8.899, 10.473, 11.87], [9.619, 8.668, 8.367], [2.504, 10.096, 6.935], [2.319, 4.42, 5.679], [2.261, 8.677, 6.133], [0.765, 8.012, 6.072], [6.852, 6.807, 9.985], [1.303, 0.606, 6.562], [10.314, 9.224, 5.462], [7.528, 8.366, 11.772], [5.412, 8.695, 6.356], [7.575, 3.194, 5.603], [2.07, 4.879, 11.711], [4.105, 1.401, 10.746], [4.98, 4.542, 10.436], [6.18, 7.642, 11.168], [8.338, 1.434, 11.486], [10.355, 3.986, 9.786], [4.936, 7.294, 7.098], [4.99, 5.01, 12.033], [0.354, 2.749, 10.737], [6.409, 2.52, 7.905], [6.594, 1.3, 8.966], [6.242, 6.45, 7.545], [3.379, 2.539, 9.854], [8.523, 5.543, 8.525], [9.038, 8.94, 11.471], [10.264, 0.127, 6.346], [7.949, 1.345, 9.863], [0.931, 1.434, 9.997], [2.239, 8.113, 10.572], [5.533, 6.54, 12.156], [4.957, 8.587, 10.604], [9.132, 2.937, 6.009], [0.816, 5.0, 5.933], [6.099, 10.469, 8.156], [1.145, 6.146, 12.076], [6.217, 2.586, 6.28], [9.75, 4.507, 8.399], [3.578, 6.565, 14.795], [9.269, 3.171, 7.614], [0.504, 5.069, 7.531], [4.152, 6.164, 6.222], [0.719, 6.55, 5.369], [3.281, 10.503, 10.528], [3.755, 4.588, 6.452], [3.451, 4.921, 12.55], [2.544, 9.824, 8.527], [3.454, 4.271, 8.016], [10.376, 8.37, 12.223], [7.463, 6.754, 8.538], [5.871, 4.047, 12.937], [7.291, 1.939, 12.606], [3.888, 0.28, 6.532], [4.923, 3.544, 5.954], [3.54, 8.711, 9.712], [9.679, 10.195, 7.809], [1.206, 4.603, 20.588], [2.564, 2.5, 22.412], [10.339, 2.491, 22.607], [3.969, 7.741, 22.902], [2.597, 0.743, 24.363], [7.848, 0.743, 24.364], [4.498, 6.33, 16.579], [3.645, 0.765, 20.752], [10.332, 5.988, 22.611], [7.842, 4.242, 24.378], [8.995, 7.952, 20.79], [4.527, 1.095, 16.978], [0.385, 9.727, 19.117], [6.139, 2.411, 18.828], [9.216, 4.238, 22.903], [2.593, 4.24, 24.373], [0.158, 0.736, 24.422], [10.333, 8.118, 17.21], [2.556, 5.986, 22.415], [6.576, 7.107, 20.245], [7.806, 5.986, 22.417], [5.147, 4.121, 18.987], [7.815, 2.502, 22.417], [10.339, 9.486, 22.603], [9.94, 0.269, 16.768], [1.486, 6.419, 18.456], [1.306, 2.491, 23.995], [7.845, 7.739, 24.368], [6.597, 4.395, 20.435], [5.404, 7.746, 24.432], [4.807, 0.805, 19.037], [0.255, 5.426, 17.028], [0.966, 6.532, 15.369], [2.848, 7.969, 16.7], [3.969, 4.242, 22.902], [6.557, 2.494, 23.999], [5.085, 9.49, 22.61], [9.164, 3.858, 20.752], [8.96, 0.51, 20.821], [9.719, 5.635, 18.874], [9.148, 1.654, 18.796], [4.387, 4.339, 16.988], [5.561, 9.382, 19.449], [0.154, 7.739, 24.427], [2.127, 2.794, 20.359], [5.408, 0.742, 24.425], [9.22, 7.737, 22.899], [5.402, 4.242, 24.431], [7.507, 9.512, 20.383], [3.974, 0.744, 22.898], [2.593, 7.739, 24.37], [6.552, 5.991, 24.002], [5.09, 2.495, 22.61], [7.705, 2.489, 20.252], [5.082, 5.994, 22.616], [2.09, 9.772, 20.394], [2.563, 9.489, 22.414], [2.519, 6.134, 20.184], [10.253, 7.586, 19.286], [6.495, 0.782, 20.507], [1.305, 9.486, 23.995], [1.293, 7.797, 20.583], [7.815, 9.489, 22.415], [1.466, 9.786, 17.221], [0.151, 4.238, 24.429], [9.226, 0.738, 22.897], [6.555, 9.491, 23.997], [1.044, 1.062, 20.5], [8.228, 9.195, 18.524], [1.301, 5.986, 23.999], [3.763, 4.296, 20.694], [3.059, 2.807, 16.712], [4.018, 10.534, 14.579], [7.083, 5.754, 20.979], [1.985, 0.428, 9.69], [2.989, 9.923, 18.614], [4.994, 0.913, 15.526], [1.786, 0.52, 13.134], [10.159, 0.596, 19.83], [2.892, 2.501, 14.736], [7.403, 5.003, 16.061], [5.606, 7.657, 17.657], [4.209, 6.101, 18.838], [9.721, 3.324, 16.676], [3.504, 2.617, 18.827], [1.725, 4.216, 16.629], [2.228, 7.565, 15.107], [1.605, 9.664, 13.786], [6.857, 4.69, 17.636], [3.225, 1.221, 13.686], [1.545, 1.364, 17.157], [8.005, 9.059, 15.732], [5.688, 1.938, 14.686], [3.873, 7.775, 20.662], [6.18, 6.072, 15.503], [0.626, 3.162, 18.829], [7.548, 3.687, 14.851], [10.27, 4.45, 19.835], [8.893, 5.794, 16.144], [1.368, 3.438, 11.831], [8.989, 9.31, 16.944], [2.169, 8.301, 13.231], [10.344, 2.145, 17.604], [1.419, 9.38, 15.252], [5.238, 7.659, 19.337]]}, "run_times": ["melt and quench of 2 cells with the learned potential PET-MAD, 64 runs (177 atoms): 2,160 to 5,797 s each on 4 vCPUs (AMD EPYC, Intel Xeon).", "r²SCAN relaxation, 128 runs (177 atoms): 133 to 955 s each on 16 vCPUs (AMD EPYC, Intel Xeon).", "HSE06 single point, 4 runs (177 atoms): 702 to 1,275 s each on 16 vCPUs (AMD EPYC, Intel Xeon)."]}